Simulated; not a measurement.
{"series": "Capture at the (0/-1) level of Ca_Ga in wurtzite GaN, alone and with a neighbouring defect", "what_changes": "the neighbour", "about": "These values are gathered from the members' own records, and the series may have further members that aren't given here. A pair of members is compared in the methods that have both. The methods disagree on it if two put it in opposite orders, each by more than any stated margin, and it's otherwise too close to tell if one is within that margin. Signs are counted likewise. A percentage is null where the mean size is within the margin. Agreement between methods doesn't show that they're right.", "quantities": [{"quantity": "the level above the valence band, in eV", "methods_and_checks": ["DFT, in supercells of 120 to 224 sites, with the screened hybrid HSE06, r²SCAN with 1/ε∞ of exact exchange (DD-r²SCAN), the middle-range hybrid HISS and plain r²SCAN. Each has its own band edges and its own curves, along the line between the two charges' minima. A small v is a vacancy. HSE06's levels passed their lab check, missing 55 measured ones, mostly in Si, Ge and GaN, by 0.13 eV on average (10% of the gap), while HISS's and r²SCAN's failed it. HSE06's differences within a host missed by 0.14 eV, nearly their own mean size, its only three in oxides were about 0.4 eV too shallow, and no gate oxide or silicon nitride was checked."], "members": [{"member": "Ca_Ga", "DD-r²SCAN": 0.77, "HISS": 0.85}, {"member": "Ca_Ga–v_Ga", "note": "Its own record has further notes.", "HSE06": 1.73, "DD-r²SCAN": 1.86, "HISS": 2.05, "r²SCAN": 1.15}, {"member": "Be_Ga–Ca_Ga", "note": "Its own record has further notes.", "DD-r²SCAN": 0.8, "HISS": 1.06, "r²SCAN": 0.09}, {"member": "B_Ga–Ca_Ga", "HSE06": 1.05, "DD-r²SCAN": 1.37, "HISS": 1.53}, {"member": "Ca_Ga–F_N", "note": "0 is never the stable charge. Its own record has further notes. In Ca_Ga–F_N(-1), F has left its site.", "HSE06": 2.93, "DD-r²SCAN": 3.22, "HISS": 3.46, "r²SCAN": 2.35}, {"member": "Ca_Ga–F_i", "note": "Its own record has further notes.", "DD-r²SCAN": 1.13, "HISS": 1.25, "r²SCAN": 0.38}, {"member": "Ca_Ga–Mg_Ga", "HSE06": 0.38, "DD-r²SCAN": 0.67, "HISS": 0.74}, {"member": "Al_Ga–Ca_Ga", "DD-r²SCAN": 0.77, "HISS": 0.85}, {"member": "Ca_Ga–P_N", "note": "Its own record has further notes.", "DD-r²SCAN": 1.35, "HISS": 1.45, "r²SCAN": 0.65}, {"member": "Ca_Ga–Ca_Ga", "note": "0 is never the stable charge.", "HSE06": 0.48, "HISS": 0.83}, {"member": "Ca_Ga–Sc_Ga", "note": "Its own record has further notes.", "HSE06": 0.5, "HISS": 0.86}, {"member": "Ca_Ga–Mn_Ga", "HSE06": 1.35, "DD-r²SCAN": 1.5, "r²SCAN": 1.27}, {"member": "Ca_Ga–Fe_Ga", "DD-r²SCAN": 0.92, "HISS": 0.92, "r²SCAN": 0.71}, {"member": "Ca_Ga–Zn_Ga", "note": "0 is never the stable charge. Its own record has further notes.", "HSE06": 0.46, "DD-r²SCAN": 0.74, "HISS": 0.82}, {"member": "As_N–Ca_Ga", "note": "Its own record has further notes.", "HSE06": 1.29, "DD-r²SCAN": 1.52, "r²SCAN": 0.82}, {"member": "Ca_Ga–Cd_Ga", "note": "Its own record has further notes."}, {"member": "Ca_Ga–In_Ga", "note": "Its own record has further notes.", "DD-r²SCAN": 0.8, "HISS": 0.88}]}, {"quantity": "the mean of the two charges' relaxation energies, in eV", "methods_and_checks": ["DFT, in supercells of 120 to 224 sites, with the screened hybrid HSE06, r²SCAN with 1/ε∞ of exact exchange (DD-r²SCAN), the middle-range hybrid HISS and plain r²SCAN. Each has its own band edges and its own curves, along the line between the two charges' minima. A small v is a vacancy. These missed their lab check: 20 in HSE06, mostly in GaN, were too large by 0.17 eV on average (53% of their mean), as an offset and not a factor, though changes within a host were good to 28%."], "members": [{"member": "Ca_Ga", "note": "HSE06's, DD-r²SCAN's and r²SCAN's rest on an extended curve.", "HSE06": 0.55, "DD-r²SCAN": 0.62, "HISS": 0.72}, {"member": "Ca_Ga–v_Ga", "note": "Its own record has further notes.", "HSE06": 0.99, "HISS": 1.11, "r²SCAN": 0.82}, {"member": "Be_Ga–Ca_Ga", "note": "Its own record has further notes. HSE06's, DD-r²SCAN's, HISS's and r²SCAN's rest on an extended curve. In HSE06 the relaxation energy of Be_Ga–Ca_Ga(-1) is from a calculated point that the curves leave out, where the carrier has partly spread.", "HSE06": 2.24, "DD-r²SCAN": 2.32, "HISS": 2.76}, {"member": "B_Ga–Ca_Ga", "note": "r²SCAN's rests on an extended curve.", "HISS": 0.82}, {"member": "Ca_Ga–F_N", "note": "0 is never the stable charge. Its own record has further notes. In Ca_Ga–F_N(-1), F has left its site. r²SCAN's rests on an extended curve.", "HSE06": 1.27, "DD-r²SCAN": 1.31, "HISS": 1.42, "r²SCAN": 1.17}, {"member": "Ca_Ga–F_i", "note": "Its own record has further notes. r²SCAN's rests on an extended curve.", "HSE06": 0.72, "DD-r²SCAN": 0.78, "HISS": 0.89}, {"member": "Ca_Ga–Mg_Ga", "note": "HSE06's and DD-r²SCAN's rest on an extended curve.", "HSE06": 0.55, "DD-r²SCAN": 0.59, "HISS": 0.71}, {"member": "Al_Ga–Ca_Ga", "note": "HSE06's, DD-r²SCAN's and r²SCAN's rest on an extended curve.", "DD-r²SCAN": 0.62, "HISS": 0.72}, {"member": "Ca_Ga–P_N", "note": "Its own record has further notes.", "HISS": 0.6, "r²SCAN": 0.44}, {"member": "Ca_Ga–Ca_Ga", "note": "0 is never the stable charge. HSE06's and DD-r²SCAN's rest on an extended curve.", "HSE06": 0.55, "HISS": 0.74}, {"member": "Ca_Ga–Sc_Ga", "note": "Its own record has further notes. HSE06's, DD-r²SCAN's and r²SCAN's rest on an extended curve.", "DD-r²SCAN": 0.62, "HISS": 0.72, "r²SCAN": 0.24}, {"member": "Ca_Ga–Mn_Ga", "HISS": 0.71, "r²SCAN": 0.59}, {"member": "Ca_Ga–Fe_Ga", "HSE06": 0.47, "DD-r²SCAN": 0.44, "HISS": 0.55, "r²SCAN": 0.46}, {"member": "Ca_Ga–Zn_Ga", "note": "0 is never the stable charge. Its own record has further notes. HSE06's and DD-r²SCAN's rest on an extended curve.", "HSE06": 0.55, "DD-r²SCAN": 0.62}, {"member": "As_N–Ca_Ga", "note": "Its own record has further notes.", "HISS": 0.6, "r²SCAN": 0.46}, {"member": "Ca_Ga–Cd_Ga", "note": "Its own record has further notes. HSE06's and DD-r²SCAN's rest on an extended curve. In HSE06, DD-r²SCAN and HISS Ca_Ga–Cd_Ga(-1) changes its electronic state on the way to the conduction band, probably as its remaining hole hops to the carrier's atom.", "DD-r²SCAN": 0.59, "HISS": 0.72}, {"member": "Ca_Ga–In_Ga", "note": "Its own record has further notes. HSE06's, DD-r²SCAN's and r²SCAN's rest on an extended curve.", "DD-r²SCAN": 0.62, "HISS": 0.72, "r²SCAN": 0.22}]}, {"quantity": "the classical barrier to capturing an electron, in eV, where the level is in the gap and the curves give one under 2.5", "methods_and_checks": ["DFT, in supercells of 120 to 224 sites, with the screened hybrid HSE06, r²SCAN with 1/ε∞ of exact exchange (DD-r²SCAN), the middle-range hybrid HISS and plain r²SCAN. Each has its own band edges and its own curves, along the line between the two charges' minima. A small v is a vacancy. These missed their lab check: half of 16 in HSE06 were 0.12 to 2.3 eV where the measured activation energy is under 0.09, so a high one doesn't show that the real capture is slow."], "members": [{"member": "Ca_Ga"}, {"member": "Ca_Ga–v_Ga", "note": "Its own record has further notes. HISS's rests on an extended curve.", "HSE06": 0.07, "r²SCAN": 0.03}, {"member": "Be_Ga–Ca_Ga", "note": "Its own record has further notes. HSE06's and DD-r²SCAN's rest on an extended curve. In HISS the carrier moves to other atoms on the way to the conduction band, and the curves follow it.", "DD-r²SCAN": 0.09, "HISS": 0.08}, {"member": "B_Ga–Ca_Ga"}, {"member": "Ca_Ga–F_N", "note": "0 is never the stable charge. Its own record has further notes. In Ca_Ga–F_N(-1), F has left its site."}, {"member": "Ca_Ga–F_i", "note": "Its own record has further notes. HSE06's, DD-r²SCAN's and HISS's rest on an extended curve."}, {"member": "Ca_Ga–Mg_Ga", "note": "HSE06's, DD-r²SCAN's and HISS's rest on an extended curve."}, {"member": "Al_Ga–Ca_Ga"}, {"member": "Ca_Ga–P_N", "note": "Its own record has further notes."}, {"member": "Ca_Ga–Ca_Ga", "note": "0 is never the stable charge. HSE06's, DD-r²SCAN's and HISS's rest on an extended curve."}, {"member": "Ca_Ga–Sc_Ga", "note": "Its own record has further notes."}, {"member": "Ca_Ga–Mn_Ga", "r²SCAN": 0.09}, {"member": "Ca_Ga–Fe_Ga"}, {"member": "Ca_Ga–Zn_Ga", "note": "0 is never the stable charge. Its own record has further notes. HSE06's, DD-r²SCAN's and HISS's rest on an extended curve."}, {"member": "As_N–Ca_Ga", "note": "Its own record has further notes."}, {"member": "Ca_Ga–Cd_Ga", "note": "Its own record has further notes. HSE06's, DD-r²SCAN's and HISS's rest on an extended curve. In HSE06, DD-r²SCAN and HISS Ca_Ga–Cd_Ga(-1) changes its electronic state on the way to the conduction band, probably as its remaining hole hops to the carrier's atom."}, {"member": "Ca_Ga–In_Ga", "note": "Its own record has further notes."}]}, {"quantity": "the classical barrier to capturing a hole, in eV, where the level is in the gap and the curves give one under 2.5", "methods_and_checks": ["DFT, in supercells of 120 to 224 sites, with the screened hybrid HSE06, r²SCAN with 1/ε∞ of exact exchange (DD-r²SCAN), the middle-range hybrid HISS and plain r²SCAN. Each has its own band edges and its own curves, along the line between the two charges' minima. A small v is a vacancy. These missed their lab check: half of 16 in HSE06 were 0.12 to 2.3 eV where the measured activation energy is under 0.09, so a high one doesn't show that the real capture is slow."], "members": [{"member": "Ca_Ga", "note": "HSE06's, DD-r²SCAN's, HISS's and r²SCAN's rest on an extended curve.", "HSE06": 0.0, "DD-r²SCAN": 0.02, "HISS": 0.01, "r²SCAN": 0.0}, {"member": "Ca_Ga–v_Ga", "note": "Its own record has further notes. HSE06's and HISS's rest on an extended curve."}, {"member": "Be_Ga–Ca_Ga", "note": "Its own record has further notes. r²SCAN's rests on an extended curve."}, {"member": "B_Ga–Ca_Ga", "note": "HSE06's, DD-r²SCAN's and r²SCAN's rest on an extended curve.", "HSE06": 0.06, "r²SCAN": 0.0}, {"member": "Ca_Ga–F_N", "note": "0 is never the stable charge. Its own record has further notes. In Ca_Ga–F_N(-1), F has left its site. HSE06's, DD-r²SCAN's and r²SCAN's rest on an extended curve."}, {"member": "Ca_Ga–F_i", "note": "Its own record has further notes. HSE06's, DD-r²SCAN's, HISS's and r²SCAN's rest on an extended curve.", "HSE06": 0.02, "DD-r²SCAN": 0.08, "HISS": 0.06, "r²SCAN": 0.0}, {"member": "Ca_Ga–Mg_Ga", "note": "HSE06's, DD-r²SCAN's and HISS's rest on an extended curve.", "HSE06": 0.01, "DD-r²SCAN": 0.01, "HISS": 0.0, "r²SCAN": 0.0}, {"member": "Al_Ga–Ca_Ga", "note": "HSE06's, DD-r²SCAN's, HISS's and r²SCAN's rest on an extended curve.", "HSE06": 0.0, "DD-r²SCAN": 0.02, "HISS": 0.01, "r²SCAN": 0.0}, {"member": "Ca_Ga–P_N", "note": "Its own record has further notes. HSE06's, DD-r²SCAN's, HISS's and r²SCAN's rest on an extended curve.", "r²SCAN": 0.06}, {"member": "Ca_Ga–Ca_Ga", "note": "0 is never the stable charge. HSE06's, DD-r²SCAN's and HISS's rest on an extended curve.", "HSE06": 0.0, "DD-r²SCAN": 0.02, "HISS": 0.01, "r²SCAN": 0.0}, {"member": "Ca_Ga–Sc_Ga", "note": "Its own record has further notes. HSE06's, DD-r²SCAN's, HISS's and r²SCAN's rest on an extended curve.", "HSE06": 0.0, "DD-r²SCAN": 0.02, "HISS": 0.01, "r²SCAN": 0.0}, {"member": "Ca_Ga–Mn_Ga", "note": "HSE06's, DD-r²SCAN's, HISS's and r²SCAN's rest on an extended curve."}, {"member": "Ca_Ga–Fe_Ga", "note": "HSE06's, DD-r²SCAN's, HISS's and r²SCAN's rest on an extended curve.", "HSE06": 0.07, "HISS": 0.08, "r²SCAN": 0.07}, {"member": "Ca_Ga–Zn_Ga", "note": "0 is never the stable charge. Its own record has further notes. HSE06's, DD-r²SCAN's and HISS's rest on an extended curve.", "HSE06": 0.0, "DD-r²SCAN": 0.01, "HISS": 0.01, "r²SCAN": 0.0}, {"member": "As_N–Ca_Ga", "note": "Its own record has further notes. HSE06's, DD-r²SCAN's, HISS's and r²SCAN's rest on an extended curve."}, {"member": "Ca_Ga–Cd_Ga", "note": "Its own record has further notes. HSE06's, DD-r²SCAN's and HISS's rest on an extended curve.", "HSE06": 0.01, "DD-r²SCAN": 0.02, "HISS": 0.0, "r²SCAN": 0.0}, {"member": "Ca_Ga–In_Ga", "note": "Its own record has further notes. HSE06's, DD-r²SCAN's, HISS's and r²SCAN's rest on an extended curve.", "HSE06": 0.0, "DD-r²SCAN": 0.03, "HISS": 0.01, "r²SCAN": 0.0}]}]}